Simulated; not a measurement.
{"formula": "C7H7ClN2S", "space_group": "P-1", "property": "Bader charges", "method": {"name": "r²SCAN+rVV10, with Bader's analysis of the density", "program": "our DFT code", "known_error": "In our tests on over 100 crystals, our DFT code's and VASP's mean charges of an element differed by 0.01 e in the median, and by about 0.3 e at most, in perchlorates, where our DFT code's match a calculation with all the electrons."}, "notes": ["Sites are numbered by element in the order of the structure's list, and are given only where an element's atoms differ by 0.05 e or more.", "A Bader charge is not an oxidation state: in a salt it's usually smaller, and in an alloy it also counts how the atoms share the space.", "Our own script averages the atoms' charges, and gives any maximum of the density on a bond between two like atoms of a non-metal or metalloid to those atoms.", "The remaining notes are on the crystal's structure and ground state.", "In a crystal of molecules, the gap in r²SCAN+rVV10 was typically 35 to 45% narrower than by G₀W₀ in our tests."], "values": {"mean_charges_e": {"C": 0.19, "H": 0.25, "N": -1.32, "S": -0.15, "Cl": -0.26}, "charges_of_unlike_sites_e": {"C1": 0.03, "C2": 0.0, "C3": 0.37, "C4": 0.01, "C5": 0.02, "C6": -0.01, "C7": 0.91, "H1": 0.08, "H2": 0.46, "H3": 0.08, "H4": 0.48, "H5": 0.48, "H6": 0.09, "H7": 0.06}, "mean_basin_volumes_Å3": {"C": 10.0, "H": 5.1, "N": 14.9, "S": 32.1, "Cl": 30.9}}, "structure": {"cell": {"a": 5.308, "b": 8.54, "c": 9.124, "alpha": 103.26, "beta": 92.92, "gamma": 95.12}, "sites": [["C", "2i", 0.0741, 0.2874, 0.0245], ["C", "2i", 0.0902, 0.9419, 0.2374], ["C", "2i", 0.1336, 0.1582, 0.7685], ["C", "2i", 0.1539, 0.8077, 0.9799], ["C", "2i", 0.2188, 0.2729, 0.9011], ["C", "2i", 0.2324, 0.9234, 0.112], ["C", "2i", 0.3736, 0.2634, 0.5836], ["H", "2i", 0.1542, 0.0321, 0.3397], ["H", "2i", 0.1128, 0.4089, 0.6795], ["H", "2i", 0.2635, 0.7922, 0.8814], ["H", "2i", 0.3302, 0.4998, 0.5815], ["H", "2i", 0.3384, 0.028, 0.5993], ["H", "2i", 0.3969, 0.3476, 0.9074], ["H", "2i", 0.4083, 1.0005, 0.1185], ["N", "2i", 0.2679, 0.401, 0.6194], ["N", "2i", 0.2833, 0.1406, 0.643], ["S", "2i", 0.3853, 0.7586, 0.5331], ["Cl", "2i", 0.1927, 0.4242, 0.1911]], "relaxed_in": "r²SCAN+rVV10", "starting_structure": "a measured one from the Crystallography Open Database"}, "ground_state": {"method": "r²SCAN+rVV10", "program": "our DFT code", "energy_above_hull_meV_per_atom": 237, "magnetic_order": "none"}, "run_times": {"this_property": ["Our DFT code, r²SCAN+rVV10 single point with Bader charges (36 atoms, 112 k-points): 24 s on 16 vCPUs (AMD EPYC)."]}}